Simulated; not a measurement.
{"formula": "Mg2ZrPt9", "space_group": "P4/mmm", "property": "electric field gradients and quadrupole couplings", "method": {"name": "r²SCAN", "program": "dft", "known_error": "These runs use's own PAW data, which differ from the ground state's."}, "notes": ["The gradients are for atoms at rest. Vzz is the tensor's principal value of largest size. A coupling is the size of eQVzz/h, for the isotope's tabulated quadrupole moment Q (Stone, IAEA, INDC(NDS)-0833, 2021). A site's number counts its element's sites in the structure's order.", "Spin–orbit coupling is left out, which can move the gradients at and beside Pt. In our tests it moved some heavy elements' by next to nothing, and Bi's in Bi₂Se₃ by over half."], "caution": "Some of these results are doubtful; see the notes after them.", "values": {"sites": {"Mg": {"Vzz_1e21_V_per_m2": 0.07, "asymmetry": 0.0, "isotope": "25Mg", "quadrupole_coupling_size_MHz": 0.328, "highest_NQR_line_MHz": 0.098}, "Zr": {"Vzz_1e21_V_per_m2": -0.5, "asymmetry": 0.0, "isotope": "91Zr", "quadrupole_coupling_size_MHz": 2.12, "highest_NQR_line_MHz": 0.635}, "Pt1": {"Vzz_1e21_V_per_m2": -12.0, "asymmetry": 0.0, "Vzz_axis": "along c"}, "Pt2": {"Vzz_1e21_V_per_m2": 5.15, "asymmetry": 0.86, "Vzz_axis": "at right angles to c"}, "Pt3": {"Vzz_1e21_V_per_m2": -3.05, "asymmetry": 0.0, "Vzz_axis": "along c"}, "Pt4": {"Vzz_1e21_V_per_m2": -6.87, "asymmetry": 0.06, "Vzz_axis": "at right angles to c"}}}, "structure": {"cell": {"a": 3.967, "c": 11.834}, "sites": [["Mg", "2g", 0, 0, 0.3382], ["Zr", "1a", 0, 0, 0], ["Pt", "1c", 0.5, 0.5, 0], ["Pt", "2e", 0, 0.5, 0.5], ["Pt", "2h", 0.5, 0.5, 0.3351], ["Pt", "4i", 0, 0.5, 0.17]], "relaxed_in": "r²SCAN", "starting_structure": "a calculated one from the Alexandria database"}, "ground_state": {"method": "r²SCAN", "program": "dft", "energy_above_hull_meV_per_atom": 7, "magnetic_order": "none"}, "notes_on_the_results": {"notes": ["At Pt2, a coarser mesh of k-points changes the gradient by 7%.", "By Löwdin's projections in the DFT code, Pt1's d orbitals hold 8.97 electrons, and dxy + dx²−y² − (dxz + dyz)/2 − dz² is 0.00, with z along the axis of Vzz; Pt2's d orbitals hold 9.09 electrons, and dxy + dx²−y² − (dxz + dyz)/2 − dz² is −0.08, with z along the axis of Vzz; Pt4's d orbitals hold 9.02 electrons, and dxy + dx²−y² − (dxz + dyz)/2 − dz² is +0.08, with z along the axis of Vzz. These counts move charge from anions to cations, so they compare only between sites with like neighbours, and to about 0.03 electron. A positive imbalance makes Vzz more positive, but uneven p orbitals, which aren't counted, often outweigh it.", "The gradient at Pt1, Pt2, Pt3 and Pt4 is what is left of large parts that cancel.", "At Mg and Zr, a coarser mesh of k-points may change the gradient by up to a quarter, or by 0.04 × 10²¹ V/m² where it is small.", "We haven't compared a gradient at Pt1, Pt2, Pt3 and Pt4 with measurement, so the known error doesn't cover it.", "Where the asymmetry is near 1, Vzz's sign and axis say little."]}, "run_times": {"this_property": ["r²SCAN single point with electric field gradients (12 atoms, 1,014 k-points): 57 s on 4 vCPUs (Intel Xeon).", "r²SCAN single point with electric field gradients on a coarser k-mesh as a check (12 atoms, 486 k-points): 18 s on 4 vCPUs (Intel Xeon).", "r²SCAN single point (12 atoms, 486 k-points): 19 s on 4 vCPUs (AMD EPYC).", "Together these used 6.3 vCPU-minutes."]}}